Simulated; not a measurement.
{"formula": "YIrGe", "space_group": "P-62m", "property": "optical response and colour of a metal", "method": {"name": "r²SCAN", "program": "dft", "known_error": "In our tests on 21 metals, its reflectance near 633 nm missed the measured one by 4 percentage points in the median, but by 19 to 28 in copper, TiN and AuAl₂, and in an earlier test by 38 in VN."}, "notes": ["The spectrum is that of independent particles, without local fields or spin–orbit coupling. The free electrons' damping isn't calculated, but taken as 0.1 eV. The transitions between bands are smeared by 0.1 eV, and their lifetimes, which would smooth peaks and dips, are left out.", "A reflectance is a flat surface's at normal incidence, and the colour is that of its mirror reflection in daylight. They and ε are means over polarisations. The film is free-standing and has that mean ε, and the sunlight is AM1.5G. The sphere is far smaller than the wavelength, and a value for a range is a mean over photon energy. The dip is the lowest clear local minimum from 390 to 750 nm, and its place is only rough.", "The lowest plasmon is taken as the first energy at which ε₁ rises through zero with an ε₂ under 2, or under 5 if that zero is sharp. The strongest peak of energy loss can lie far higher. Over 8 eV ε₁ often grazes zero, so the plasmon can be many eV wide, and another zero could have counted. Its energy hasn't been tested against measurement."], "caution": "Some of these results are doubtful; see the notes after them.", "structure": {"cell": {"a": 6.885, "c": 4.028}, "sites": [["Y", "3f", 0.4173, 0, 0], ["Ir", "3g", 0.7625, 0, 0.5], ["Ge", "1a", 0, 0, 0], ["Ge", "2d", "1/3", "2/3", 0.5]], "relaxed_in": "r²SCAN", "starting_structure": "a calculated one from the Open Quantum Materials Database"}, "values": {"unscreened_plasma_energy_of_free_electrons_eV": 4.26, "least_unscreened_plasma_energy_over_polarisations_eV": 1.54, "polarisation_of_plasmon_and_onset": "along c", "lowest_plasmon_eV": 15.9, "interband_onset_eV": null, "reflectance_percent": {"450 nm": 40, "550 nm": 38, "633 nm": 47, "650 nm": 49}, "permittivity_at_633_nm": {"ε1": 1.9, "ε2": 12}, "dip_in_reflectance": {"wavelength_nm": 540, "reflectance_percent": 38}, "interband_ε2": {"0.5 eV": 17, "0.75 eV": 19, "1 eV": 17, "1.25 eV": 22, "1.5 eV": 19, "2 eV": 12, "3 eV": 13, "5 eV": 11}, "colour_CIELAB": {"L*": 70, "a*": 6, "b*": 1, "C*": 6}, "sunlight_absorbed_by_an_opaque_piece_percent": 46, "daylight_through_a_10_nm_film_percent": 38, "width_of_hyperbolic_range_eV": 0.75, "absorption_of_a_small_sphere_in_water_um2_per_um3": {"400 to 700 nm": 16, "700 to 1350 nm": 4.5}, "mean_interband_ε2_from_800_to_2500_nm": 19}, "ground_state": {"method": "r²SCAN", "program": "dft", "energy_above_hull_meV_per_atom": 32, "magnetic_order": "none"}, "notes_on_the_results": {"notes": ["The free electrons' plasma energy is 4.26 eV (1.5 across c and 7.1 along c). The plasmon is given for light polarised along c, where the crystal conducts best. That polarisation's ε₁ first rises through zero at 2.31 eV, but with an ε₂ of 8.3 that is too damped to count as a plasmon. The lowest zero that is sharp, or has little loss, is the plasmon at 15.90 eV.", "Up to 8 eV, the mean ε₂ of the transitions between bands has local peaks of 23 at 1.3 eV and 14 at 3.4 eV. For light polarised along c, the ε₂ of the transitions between bands is already over 1 at 0.3 eV, the lowest energy that is looked at, so no onset is given. A clear window, in which it stays under 1 just above the plasmon, is looked for only where the plasmon lies under 5 eV.", "At 633 nm, by axis, ε is 4.6 + 15i across c and −3.4 + 7.0i along c. Depending on the polarisation, it reflects 45% across c and 50% along c, a contrast of 5 points.", "The absorption of a small sphere of it in water has no strong, clear peak between 0.5 and 5 eV, but rises to 45 μm² per μm³ by 5 eV. The sphere's plasmon needs ε₁ near −3.5 and a small ε₂.", "From 0.38 eV to 1.13 eV the crystal is hyperbolic: ε₁ is negative for one polarisation and positive for another, and in both larger in size than ε₂. The loss matters least at 0.58 eV, where ε is 29 + 12i across c and −136 + 55i along c. Its lower end is set by the positive ε₁, and just beyond it ε is 14 + 16i across c. Its upper end is set by the positive ε₁, and just beyond it ε is 25 + 25i across c.", "Its free electrons move almost only along one direction. Such a metal often opens a gap by a Peierls distortion, which needs a larger cell or less symmetry than the relaxation allows.", "The remaining notes are on the crystal's structure and ground state.", "The crystal lies 32 meV per atom above another structure of this formula, one from the Materials Project in space group Pnma."]}, "run_times": {"this_property": ["r²SCAN single point with independent-particle optics (9 atoms, 539 k-points, 144 bands, k·p interpolation between the k-points): 90 s on 4 vCPUs (AMD EPYC)."]}}